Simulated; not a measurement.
{"material": "amorphous La₆₁Si₂₂Al₁₁Zr₆ oxide", "nominal_atomic_percent": {"Al": 4.17, "La": 23.11, "O": 62.12, "Si": 8.33, "Zr": 2.27}, "how_its_cells_were_made": "The learned potential PET-MAD-S 1.6 cooled 6 melts of about 100 atoms (starting temperature 3400 to 4400 K) at 75 to 97 K/ps, with its pressure corrected to DFT's, to 45% of their starting temperature, and then to 300 K in a few ps. VASP, in r²SCAN+rVV10 without spin, then relaxed each glass's atoms and volume at 0 K. Springs kept the hot anions from pairing. So fast a quench leaves more disorder than a real glass has, and the composition may really crystallise or unmix.", "cell": "Number 4 of 6. One cell's values scatter about the glass's.", "atoms_in_the_cell": {"Al": 4, "La": 24, "O": 62, "Si": 8, "Zr": 2}, "structure": {"method": "A learned potential's quench, last relaxed in r²SCAN+rVV10 by our DFT code.", "cubic_cell_side_angstrom": 11.467, "positions_angstrom": {"Al": [[4.1, 3.73, 7.23], [0.38, 8.3, 9.69], [0.41, 8.77, 6.4], [8.93, 6.5, 2.15]], "La": [[0.46, 0.99, 6.06], [7.93, 0.35, 6.16], [6.37, 9.05, 4.06], [3.71, 3.36, 1.26], [8.5, 6.85, 6.23], [6.11, 4.86, 3.74], [0.64, 5.52, 7.4], [3.55, 7.08, 10.45], [2.34, 3.71, 4.64], [4.19, 7.07, 6.12], [4.18, 10.54, 1.0], [6.33, 1.27, 9.52], [2.65, 10.16, 8.16], [2.01, 2.18, 9.56], [9.78, 11.17, 9.35], [9.55, 3.27, 8.51], [0.09, 1.37, 1.76], [6.19, 9.25, 8.3], [2.48, 9.8, 4.13], [7.64, 6.27, 9.98], [10.13, 3.86, 4.63], [0.14, 4.75, 11.43], [8.33, 3.15, 0.73], [10.04, 9.15, 3.92]], "O": [[4.42, 2.93, 3.54], [8.34, 9.58, 5.47], [5.5, 4.28, 6.39], [1.77, 5.47, 1.96], [4.44, 10.92, 3.31], [6.34, 6.75, 5.09], [0.51, 5.31, 4.27], [10.18, 9.44, 1.62], [7.28, 2.41, 3.02], [10.04, 5.01, 6.77], [8.59, 1.69, 10.11], [3.42, 2.28, 6.51], [10.71, 6.28, 2.15], [3.96, 8.29, 8.61], [8.55, 7.46, 3.56], [0.27, 10.16, 5.29], [7.61, 11.11, 8.36], [9.89, 1.03, 7.39], [5.34, 5.68, 9.44], [9.33, 4.6, 10.54], [5.47, 0.94, 5.48], [0.33, 3.78, 9.19], [1.0, 6.67, 9.69], [6.3, 9.42, 1.53], [7.92, 7.71, 8.26], [4.6, 0.29, 7.93], [2.8, 0.05, 10.56], [7.99, 5.05, 2.18], [8.74, 7.38, 0.62], [5.87, 10.64, 10.66], [1.14, 1.88, 3.75], [10.36, 8.67, 10.46], [7.64, 4.88, 7.95], [1.74, 10.78, 1.38], [1.36, 7.66, 3.23], [9.46, 1.41, 4.35], [3.39, 4.51, 10.64], [2.14, 8.43, 6.24], [10.49, 3.42, 1.53], [7.86, 4.14, 5.41], [7.34, 11.46, 3.61], [1.55, 2.73, 0.37], [2.95, 11.32, 5.92], [5.35, 9.18, 6.2], [2.88, 4.93, 7.02], [1.21, 0.59, 8.19], [4.94, 1.34, 1.37], [4.72, 5.48, 1.75], [8.29, 9.8, 11.19], [0.14, 0.18, 10.92], [0.41, 3.3, 6.11], [6.22, 8.1, 10.64], [0.25, 9.11, 8.12], [5.91, 3.49, 10.96], [1.59, 9.32, 10.49], [9.1, 1.0, 1.74], [3.69, 5.61, 4.27], [3.52, 8.13, 1.0], [10.74, 7.61, 5.83], [4.1, 8.2, 3.84], [7.22, 2.42, 7.42], [4.52, 3.13, 8.82]], "Si": [[4.86, 4.26, 9.99], [9.48, 8.81, 0.35], [4.17, 0.8, 6.43], [6.7, 9.43, 11.44], [0.65, 6.23, 2.95], [7.04, 3.91, 6.81], [1.48, 10.79, 11.23], [8.37, 1.16, 3.14]], "Zr": [[5.46, 1.2, 3.33], [3.43, 6.81, 2.54]]}}, "density": {"method": "The volume that VASP's r²SCAN+rVV10 gave after the learned potential's quench.", "known_error": "It was 4% from the measured density (root mean square) in 45 oxide glasses and dense films.", "g_per_cm3": 5.33}, "thermal_conductivity": {"method": "Calculated by the harmonic theory of Allen and Feldman, in r²SCAN+rVV10 without spin, by our plane-wave PAW DFT code. That relaxed the cell's atoms again at its volume, to 0.003 eV/Å, and found its force constants by perturbation theory, at 500 eV and Γ. They were interpolated to 4×4×4 wavevectors, with the long-ranged forces of the Born charges. A mode's diffusivity sums its couplings to the others by the heat flux, and we gave that sum's delta function a Gaussian's standard deviation of 0.97 meV, which is four spacings of the lower half of the modes. The modes have Bose–Einstein statistics, and the structure is frozen at every temperature. Anharmonicity, the long free paths of sound waves, any electrons' heat and a film's interfaces are left out.", "known_error": "It usually reads low, and it failed its check on films. For about 55 bulk oxide glasses at room temperature, it gave a median 0.8 of the measured value, and 0.65 to 1.1 for eight in ten. About a quarter of those were measured as diffusivities, which we multiplied by our own heat capacities. For 19 oxide and nitride films the median was 0.8 too, but that range was 0.5 to 1.6, and it predicted the changes between one laboratory's films no better than assuming none. In–Zn and In–Ga–Zn oxides read 0.45 to 0.75, and no oxide of Hf or Zr could be checked. Other temperatures are nearly unchecked, and the cold values can be much lower still, as Si₃N₄'s was at 100 K.", "cautions": ["Some of these results are doubtful; see the notes after them."], "at_300_k_w_per_m_k": 0.668, "along_x_y_and_z_at_300_k_w_per_m_k": [0.686, 0.638, 0.68], "by_temperature_w_per_m_k": {"100 K": 0.372, "150 K": 0.494, "200 K": 0.576, "250 K": 0.631, "300 K": 0.668, "400 K": 0.713, "500 K": 0.738, "600 K": 0.753}, "notes_on_the_results": {"cautions": ["In this cell, some interpolated modes away from Γ are imaginary, and are left out."]}}, "dielectric_response": {"method": "Perturbation theory in r²SCAN+rVV10 by our DFT code, on a shifted 2×2×2 mesh, with the ions' part from the harmonic modes at Γ. One soft mode can dominate that part in a cell.", "known_error": "These weren't themselves checked against measurements. In 356 oxide cells both constants were a median 2% above those of a method in VASP, whose static constant erred by about 25% against measured oxides. That one was 1.6 to 1.8 times too high for five of nine films with much La or Zr, and only 0.4 to 0.6 of the four highest measured constants, those of Nb₂O₅, SrTa₂O₆, LaLuO₃ and a bismuth borate.", "electronic_dielectric_constant": 3.71, "static_dielectric_constant": 19.7, "mean_born_charges_e": {"Al": 2.67, "La": 4.03, "O": -2.29, "Si": 3.13, "Zr": 4.7}}, "run_times": ["r²SCAN+rVV10 relaxation, perturbation theory with a field and Allen–Feldman sums in our DFT code (100 atoms): 683 s on 16 vCPUs (AMD EPYC)."]}